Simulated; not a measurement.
{"formula": "Sc2O3", "space_group": "Ia-3", "property": "spin–orbit splittings at the band edges", "method": {"name": "r²SCAN with spin–orbit coupling", "program": "our DFT code", "known_error": "In our tests on 11 semiconductors with no atom heavier than tellurium, r²SCAN's split-off energies were typically 5% under the measured ones (in Carrier and Wei, arXiv:cond-mat/0403409), while its gaps are usually too narrow, and its spin splittings have had only one test against measurement (Sakano et al., arXiv:1205.3005)."}, "notes": ["The bands, and so the gap, were made self-consistent with spin–orbit coupling, with no atom moved.", "The crystal has an inversion, which with time reversal keeps every level twofold, so no band's spins are split.", "The remaining notes are on the crystal's structure and ground state.", "The gap in r²SCAN is typically 20 to 30% too narrow, by our tests."], "caution": "The crystal's structure or ground state is in some doubt; see the notes after the results.", "values": {"r²SCAN_gap_without_the_coupling_eV": 4.44, "r²SCAN_gap_with_the_coupling_eV": 4.43, "valence_top_at": "Γ", "conduction_bottom_at": "Γ", "valence_split_off_energy_eV": 0.025, "valence_spin_splitting_meV": 0, "valence_spin_splitting_coefficient_α_eV_Å": 0, "conduction_spin_splitting_meV": 0, "conduction_spin_splitting_coefficient_α_eV_Å": 0}, "measured": ["Measured: band gap 6.0 eV (approximate).", "Measured: band gap 5.9 eV (single crystal)."], "structure": {"cell": {"a": 9.836}, "sites": [["Sc", "8a", 0, 0, 0], ["Sc", "24d", 0.2859, 0, 0.25], ["O", "48e", 0.0955, 0.1415, 0.6311]], "relaxed_in": "r²SCAN", "starting_structure": "a measured one from the Crystallography Open Database"}, "ground_state": {"method": "r²SCAN", "program": "our DFT code", "energy_above_hull_meV_per_atom": 0, "magnetic_order": "none"}, "notes_on_the_results": {"notes": ["Without the coupling, the valence edge at Γ is a threefold level. With it, the edge there is fourfold, counting spins, and a twofold level lies 25 meV lower, which is the split-off energy.", "Without the coupling, the conduction edge isn't a threefold level that lies clear of the other bands, so it gets no split-off energy.", "The remaining notes are on the crystal's structure and ground state.", "Only estimates put some other structures of this formula higher, so one may still be lower. They rest partly on a stored DFT result in ABINIT's r²SCAN, shifted by a fit to the scale of our DFT code's r²SCAN, and partly on a structure that a learned potential relaxed, and DFT didn't."]}, "run_times": {"this_property": ["Our DFT code, r²SCAN+SOC single point with band energies (40 atoms, 3×3×3 k-mesh, with a search for the band edges): 9.2 min on 16 vCPUs (Intel Xeon)."]}}